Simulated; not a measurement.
{"formula": "Li3Mn3Ti2O10", "space_group": "P-1", "property": "refractive index and optical absorption", "method": {"name": "r²SCAN+U by independent particles, moved to HSE06's gap, without excitons, local fields, phonons or spin–orbit coupling", "program": "dft", "known_error": "We have no test on magnets, and in our tests on 54 other crystals with direct gaps over 1.2 eV, it missed the refractive index measured below the gap by 3% on average."}, "notes": ["In a magnet one shift for all transitions is crude, and those within an ion's own shell, which colour many such crystals, are missing.", "The onsets share the error of HSE06's gap. In our tests on 44 magnetic insulators of 3d metals, HSE06 missed the measured gap, mostly an edge of absorption, by 0.7 eV on average, and was usually too wide.", "The remaining notes are on the crystal's structure and ground state.", "In our tests on oxides, the gap in r²SCAN with a U missed measured ones by 0.5 eV on average, and was about as often too wide as too narrow.", "r²SCAN+U can choose the wrong magnetic order, or give one to a crystal that really has none."], "structure": {"cell": {"a": 4.992, "b": 5.184, "c": 7.685, "alpha": 75.86, "beta": 75.17, "gamma": 81.08}, "sites": [["Li", "1a", 0, 0, 0], ["Li", "2i", 0.4924, 0.7385, 0.097], ["Mn", "1h", 0.5, 0.5, 0.5], ["Mn", "2i", 0.0034, 0.1838, 0.6084], ["Ti", "2i", 0.0297, 0.3815, 0.1839], ["O", "2i", 0.1949, 0.8434, 0.5723], ["O", "2i", 0.2117, 0.6224, 0.9748], ["O", "2i", 0.228, 0.069, 0.1463], ["O", "2i", 0.2385, 0.4998, 0.347], ["O", "2i", 0.2537, 0.3115, 0.7143]], "relaxed_in": "r²SCAN+U (U = 1.7 eV on Mn and 1.4 eV on Ti)", "starting_structure": "a calculated one from the Materials Project"}, "values": {"refractive_index_at_long_wavelengths": 2.12, "electronic_permittivity": 4.49, "refractive_index_at_589_nm": 2.21, "refractive_index_at_589_nm_by_polarisation": {"at 38° from a": 2.1, "at 22° from c": 2.18, "at 19° from b": 2.34}, "birefringence_at_long_wavelengths": 0.192, "birefringence_at_589_nm": 0.236, "abbe_number": 14, "onset_of_direct_absorption_at_1_per_μm_eV": 2.96, "onset_above_band_gap_eV": 0.07, "onset_of_direct_absorption_at_10_per_μm_eV": 3.34, "direct_absorption_at_589_nm_per_μm": 0, "efficiency_of_an_ideal_solar_cell_0.5_μm_thick_by_direct_absorption_percent": 4.9}, "ground_state": {"method": "r²SCAN+U", "program": "dft", "energy_above_hull_meV_per_atom": 55, "magnetic_order": "antiferromagnetic"}, "notes_on_the_results": {"notes": ["Every transition is moved up by 1.38 eV, which makes the least direct gap 2.95 eV, as in HSE06. The band gap in HSE06 is 2.90 eV, and without phonons nothing is absorbed between the two.", "The transition across r²SCAN+U's least direct gap is forbidden or nearly so: its Kane energy 2|p|²/m is under 0.01 eV. No transition at that point up to 3.0 eV higher has a mean Kane energy of 1 eV.", "Some polarisation reaches 1 per μm at 2.95 eV, and at 4.07 eV all of them do, a spread of 1.12 eV. The first polarisation lies at 33° from b and the last at 28° from c, 77° apart. In between, the strongest absorption falls back to 2.0 per μm, at 3.96 eV.", "Up to 10 eV, the mean ε₂, smoothed by 0.1 eV, has peaks of 1.3 at 3.6 eV, 2.5 at 4.1 eV, 4.9 at 7.5 eV and 5.2 at 9.1 eV.", "Sunlight (AM1.5G) offers 2.5 mA/cm² above the band gap of 2.90 eV, of which a film 500 nm thick on a mirror, with no reflection at its front, absorbs 2.0 by direct transitions. With only the radiative loss of a perfect absorber with that gap, a film's efficiency would be 4.9%."]}, "run_times": {"this_property": ["HSE06 single point with band energies (36 atoms, 24 k-points, bands at 4 k-points, spin-polarised): 72 s on 16 vCPUs (AMD EPYC).", "r²SCAN+U single point with independent-particle optics (36 atoms, 140 k-points, 277 bands, k·p interpolation between the k-points, spin-polarised): 3.9 min on 16 vCPUs (AMD EPYC).", "r²SCAN+U single point with independent-particle optics (36 atoms, 140 k-points, 1 k-point for the optics, 98 empty bands, spin-polarised): 2.3 min on 16 vCPUs (AMD EPYC).", "Together these used 2.0 vCPU-hours."]}}